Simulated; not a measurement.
{"formula": "Sc8RuZn2", "space_group": "C2/m", "property": "plasma frequency and Fermi velocity", "method": {"name": "r²SCAN", "program": "The DFT code and BoltzTraP2 26.3.1", "known_error": "In our tests on 28 metals, its plasma frequencies missed the measured ones by 13% in the median and were mostly too high, most of all in the magnets Fe and FeSn, at 1.7 and 2.6 times the measured."}, "notes": ["BoltzTraP2 interpolated the bands from 684 irreducible k-points. The sums over the Fermi surface are at 300 K, without spin–orbit coupling. The plasma frequency is Drude's, unscreened. All electrons are taken to have one mean free path λ, which isn't calculated. Correlations that make electrons heavier are left out.", "These are the figures of the magnetic order that is given, and can change much with that order."], "caution": "The crystal's structure or ground state is in some doubt; see the notes after the results.", "values": {"plasma_frequency_eV": 1.82, "rms_fermi_velocity_1e5_m_per_s": 2.22, "resistivity_times_mean_free_path_1e-16_ohm_m2": 35.2, "lowest_plasma_frequency_eV": 1.59, "highest_plasma_frequency_eV": 1.94, "resistivity_times_mean_free_path_along_best_axis_1e-16_ohm_m2": 30.3, "resistivity_times_mean_free_path_along_worst_axis_1e-16_ohm_m2": 43.6, "spin_polarisation_of_current_percent": 13}, "structure": {"cell": {"a": 16.03, "b": 4.826, "c": 6.315, "beta": 109.76}, "sites": [["Sc", "4i", 0.0918, 0, 0.438], ["Sc", "4i", 0.161, 0, 0.9651], ["Sc", "4i", 0.3057, 0, 0.7034], ["Sc", "4i", 0.4765, 0, 0.213], ["Ru", "2a", 0, 0, 0], ["Zn", "4i", 0.3194, 0, 0.2944]], "relaxed_in": "r²SCAN", "starting_structure": "a calculated one from the Alexandria database"}, "ground_state": {"method": "r²SCAN", "program": "dft", "energy_above_hull_meV_per_atom": 15, "magnetic_order": "ferromagnetic", "kind_of_order_is_decided_in_this_method": false}, "notes_on_the_results": {"notes": ["The plasma frequency is 1.94 eV at 9° from c, 1.90 along b and 1.59 at 9° from the normal to the bc plane, with a root mean square of 1.82.", "The resistivity times λ is 30.3 × 10⁻¹⁶ Ω m² along b, 34.2 at 16° from c and 43.6 at 16° from the normal to the bc plane, with a harmonic mean of 35.2.", "The mean plasma frequency is 1.37 eV for the majority spin and 1.20 eV for the minority spin, which add in squares. In these sums the two spins have 0.33 and 0.20 states per eV and atom, with root-mean-square velocities of 2.12 and 2.38 × 10⁵ m/s. With one relaxation time, the current's spin polarisation is 13%, in favour of the majority spin.", "The remaining notes are on the crystal's structure and ground state.", "The magnetic order is undecided, since the lowest states are too close to rank with confidence. DFT often gives a metal weak moments that the real one lacks, so this one's may not be real."]}, "run_times": {"this_property": ["r²SCAN single point with band energies, 5 runs (11 atoms, 432 k-points, spin-polarised): from 39 s (bands at 94 k-points) to 62 s (bands at 684 k-points) on 16 vCPUs (AMD EPYC), summing to 4.5 min.", "BoltzTraP2, band interpolation and Boltzmann transport, 3 runs (11 atoms, 13 bands): from 4 s (94 irreducible k-points) to 6 s (684 irreducible k-points) on 4 vCPUs (AMD EPYC), summing to 14 s.", "Together these used 73 vCPU-minutes."]}}